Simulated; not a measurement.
{"formula": "LaSe", "space_group": "Fm-3m", "property": "relaxed structure and ground state", "method": {"name": "LAK", "program": "VASP 6.6.1", "in_general": "The crystal is relaxed with density functional theory in VASP, a plane-wave PAW code, using LAK, a meta-GGA functional, with spin. DFT starts from a learned potential's guess (PET-MAD or PET-OMat) where that lies near the starting structure, and from the starting structure too where the guess goes far. A few collinear magnetic orders are tried wherever a moment survives, and the relaxation keeps the starting symmetry unless such an order lowers it. All this is at 0 K, for perfectly ordered crystals, without zero-point energy, spin–orbit coupling, a Hubbard U or long-range dispersion forces. VASP gives the energies, forces and stresses, and our own optimiser moves the atoms and the cell, with the stress corrected for the finite cutoff."}, "structure": {"cell": {"a": 6.199}, "sites": [["La", "4a", 0, 0, 0], ["Se", "4b", 0.5, 0.5, 0.5]], "relaxed_in": "LAK", "starting_structure": "a measured one from the Crystallography Open Database", "before_relaxation": {"space_group": "Fm-3m", "cell": {"a": 6.044}, "sites": [["La", "4a", 0, 0, 0], ["Se", "4b", 0.5, 0.5, 0.5]]}}, "values": {"volume_Å3_per_atom": 29.78, "density_g_per_cm3": 6.07, "formation_energy_eV_per_atom": -2.097, "band_gap_eV": 0.0, "magnetic_order": "none"}, "measured": ["Measured at an unlisted temperature: a = 6.044 Å (Inorganic Materials (USSR) 5, 217, 1969; COD 1539378). The relaxed volume is 7.9% larger."], "notes_on_the_results": {"notes": ["Relaxed LaSe: space group Fm-3m, 2 atoms in the primitive cell, 29.78 Å³ per atom, 6.07 g/cm³", "Neighbours: La has 6 Se at 3.10 Å [LaSe₆ octahedron]. Se has 6 La at 3.10 Å.", "Formation energy: −2.097 eV per atom, from double hcp La (space group P6_3/mmc, antiferromagnetic in LAK, unlike the real metal) and trigonal Se (space group P3_121).", "Magnetism: no moments. Weak ones appear on a coarse mesh of k-points, but not on the finest.", "Band gap (LAK): none, so it is a metal. The density of states at the Fermi level, averaged over about 0.1 eV, is 0.65 per eV per atom."]}, "run_times": {"this_calculation": ["VASP, LAK single point, 3 runs (2 atoms, light settings): from 27 s (9×9×9 k-mesh) to 53 s (9×9×9 k-mesh, spin-polarised) on 4 vCPUs (AMD EPYC), summing to 2.0 min.", "The learned potential PET-OMat, finite-difference Hessian to precondition DFT's relaxation, 3 runs (2 atoms): 10 to 11 s each on 4 vCPUs (AMD EPYC), summing to 32 s.", "VASP, LAK relaxation, 3 runs (2 atoms, spin-polarised, 3 steps): from 3.0 min (12×12×12 k-mesh) to 4.8 min (1,024 k-points) on 4 vCPUs (AMD EPYC), summing to 12 min.", "VASP, LAK single point with band energies (2 atoms, 9×9×9 k-mesh, bands at 72 k-points): 90 s on 4 vCPUs (AMD EPYC).", "Together these used 64 vCPU-minutes."]}}